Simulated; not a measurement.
{"formula": "C12H8CuN10", "space_group": "P2_1/c", "property": "refractive index and optical absorption", "method": {"name": "r²SCAN+rVV10 by independent particles, moved to HSE06's gap, without excitons, local fields, phonons or spin–orbit coupling", "program": "dft", "known_error": "We have no test on magnets, and in our tests on 54 other crystals with direct gaps over 1.2 eV, it missed the refractive index measured below the gap by 3% on average."}, "notes": ["The onsets share the error of HSE06's gap. In our tests on 44 magnetic insulators of 3d metals, HSE06 missed the measured gap, mostly an edge of absorption, by 0.7 eV on average, and was usually too wide.", "The remaining notes are on the crystal's structure and ground state.", "Without a U, the gap in r²SCAN+rVV10 of a compound with moments on an open d shell can be several times too narrow.", "r²SCAN+rVV10 can choose the wrong magnetic order, or give one to a crystal that really has none."], "caution": "Some of these results are doubtful; see the notes after them.", "structure": {"cell": {"a": 7.109, "b": 12.888, "c": 7.52, "beta": 99.94}, "sites": [["Cu", "2a", 0, 0, 0], ["C", "4e", 0.0532, 0.2256, 0.0135], ["C", "4e", 0.213, 0.5631, 0.1901], ["C", "4e", 0.2509, 0.5782, 0.8917], ["C", "4e", 0.3249, 0.1808, 0.5865], ["C", "4e", 0.3358, 0.1362, 0.0773], ["C", "4e", 0.4332, 0.2291, 0.1069], ["N", "4e", 0.1349, 0.1819, 0.5385], ["N", "4e", 0.1455, 0.1349, 0.0316], ["N", "4e", 0.1545, 0.546, 0.323], ["N", "4e", 0.2271, 0.5764, 0.7337], ["N", "4e", 0.3056, 0.5868, 0.064], ["H", "4e", 0.1008, 0.7215, 0.5257], ["H", "4e", 0.392, 0.1054, 0.6093], ["H", "4e", 0.4062, 0.0614, 0.0913], ["H", "4e", 0.4131, 0.7312, 0.3543]], "relaxed_in": "r²SCAN+rVV10", "starting_structure": "a measured one from the Crystallography Open Database"}, "values": {"refractive_index_at_long_wavelengths": 1.72, "electronic_permittivity": 2.96, "refractive_index_at_589_nm": 1.75, "refractive_index_at_589_nm_by_polarisation": {"at 20° from a": 1.7, "along b": 1.72, "at 11° from c": 1.82}, "birefringence_at_long_wavelengths": 0.106, "birefringence_at_589_nm": 0.113, "abbe_number": 38, "onset_of_direct_absorption_at_1_per_μm_eV": 4.44, "onset_above_band_gap_eV": 0.44, "onset_of_direct_absorption_at_10_per_μm_eV": 5.22, "direct_absorption_at_589_nm_per_μm": 0, "efficiency_of_an_ideal_solar_cell_0.5_μm_thick_by_direct_absorption_percent": 0.0}, "ground_state": {"method": "r²SCAN+rVV10", "program": "dft", "energy_above_hull_meV_per_atom": 310, "magnetic_order": "ferromagnetic", "kind_of_order_is_decided_in_this_method": false}, "notes_on_the_results": {"notes": ["Every transition is moved up by 2.25 eV, which makes the least direct gap 4.00 eV, as in HSE06. That is also its band gap.", "The transition across r²SCAN+rVV10's least direct gap, at Γ, is forbidden or nearly so: its Kane energy 2|p|²/m is under 0.01 eV. No transition at that point up to 3.0 eV higher has a mean Kane energy of 1 eV.", "Direct absorption that is under 1 per μm, but can still matter in a thick piece, begins at the least direct gap of 4.00 eV.", "Some polarisation reaches 1 per μm at 4.41 eV, but from 4.64 to 4.87 eV none does, and only at 5.14 eV do they all. The first polarisation lies along b and the last at 26° from c, 90° apart. In between, the strongest absorption falls back to 0.00 per μm, at 4.76 eV.", "Up to 11 eV, the mean ε₂, smoothed by 0.1 eV, has 5 peaks, of which the lowest in energy and the most prominent are 0.17 at 4.5 eV, 0.93 at 5.3 eV, 3.7 at 7.5 eV and 8.9 at 8.4 eV.", "The shift exceeds the gap that it corrects, so the strength of the absorption near the edge is uncertain. Where that absorption is strong, the index is uncertain too, even at long wavelengths. In a magnet one shift for all transitions is crude, and those within an ion's own shell, which colour many such crystals, are missing. Local fields would lower the index and the absorption most for light polarised perpendicular to its chains.", "A weaker band lies below the main absorption, and the onset at 1 per μm may be either's.", "The remaining notes are on the crystal's structure and ground state.", "Its volume ends 7% smaller than in the measured structure from which it began. The calculation leaves out thermal and zero-point expansion.", "The magnetic order is undecided, since the lowest states are too close to rank with confidence. The spins lie 7.1 Å or more apart and hardly couple, so they would be paramagnetic at all but the lowest temperatures."]}, "run_times": {"this_property": ["HSE06 single point with band energies (62 atoms, 12 k-points, bands at 9 k-points, spin-polarised): 1.8 min on 32 vCPUs (AMD EPYC).", "r²SCAN+rVV10 single point with independent-particle optics (62 atoms, 60 k-points, 30-point k-mesh for the optics, 284 bands, k·p interpolation between the k-points, spin-polarised): 2.0 min on 16 vCPUs (AMD EPYC).", "r²SCAN+rVV10 single point with independent-particle optics (62 atoms, 60 k-points, 1 k-point for the optics, 82 empty bands, spin-polarised): 1.9 min on 16 vCPUs (AMD EPYC).", "Together these used 2.0 vCPU-hours."]}}